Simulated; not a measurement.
{"material": "In₀.₁₂₅Ga₀.₈₇₅As/Ge on Ge(110)", "family": "junctions between semiconductors of different families", "design": {"substrate": "Ge", "face": "110", "first": "In0.125Ga0.875As", "second": "Ge"}, "junction": "In₀.₁₂₅Ga₀.₈₇₅As/Ge on Ge(110)", "substrate": "Ge", "face": "110", "method": "VASP. Each layer is strained to the substrate's lattice and relaxed in r²SCAN+rVV10. Its band edges are HSE06's, plus the shift that spin–orbit coupling gives the valence edge in r²SCAN. A superlattice of the two, relaxed in r²SCAN, lines them up. An alloy's conduction edge is the centre of its lowest unfolded valley. Its valence edge comes from the centre of its cell's three top levels, split again by the standard three-band formula, with its parents' calculated splitting under this strain and the cell's own strength of spin–orbit coupling.", "check_against_measurements": {"summary": "Against 14 measured junctions between families, the barrier for holes missed by 0.38 eV on average and by up to 0.75. Ten have germanium or its tin alloy as one side, six of them from one laboratory, and all ten steps came out too large in size. Only two join a III–V to a II–VI, and both came out about 0.2 eV too small. The other two, with silicon and copper chloride, came out 0.6 eV too small, and silicon-rich layers were left out of these rules after that was seen. Ten were measured on (001), where the offset depends on the interface's make-up, and all were calculated on (110). Barriers for electrons missed by 0.34 on average, their changes were no better than predicting none, and the gaps weren't scored.", "properties": {"barrier for holes": {"bar": "missed, with values 0.38 eV off on average against a bar of 0.34, though its error in a change is 0.17 where predicting no change has 0.49", "least_change_taken_as_resolved": "0.65 eV"}}, "failed": {"barrier for electrons": "an error in a change of 0.34 eV, against a bar of 0.17 and 0.33 for predicting no change"}}, "limits": "The atoms are at rest and the interfaces abrupt. Each layer is taken as coherent and uniform, whether or not it could be grown so. This method's gaps are mostly too small, by up to about 0.3 eV in cubic III–V compounds, 0.5 in cubic II–VI ones and 0.9 in ZnO, so it can close a narrow gap that is really open. Real interfaces between families mix and dope each other, which is left out. Against the centre of the top levels in cells of 256 atoms, in r²SCAN without spin–orbit coupling, an alloy's valence edge was mostly within 0.04 eV, but up to 0.12 too low in alloys of very unlike anions, whose highest, partly localised level lay up to 0.18 above it. The small cell also mixes the valleys, so the conduction edge can lie 0.3 eV above the cell's lowest level, and is then uncertain by about 0.1.", "definition": "A barrier is the step in energy that a carrier meets in passing from the first layer into the second, as the mean of the superlattice's two interfaces. For electrons it is the second layer's conduction edge less the first's, and for holes the first layer's valence edge less the second's.", "barriers_eV": {"HSE06": {"electrons": 0.104, "holes": -0.501}, "HSE06 with spin–orbit coupling": {"electrons": 0.104, "holes": -0.498}}, "alignment_as_calculated": "of type II, with electrons in the first layer and holes in the second, whose edges lie 0.61 eV apart (within the method's error of touching), though its smaller barrier is near enough to zero for the method's error to change the type", "first_layer": {"material": "In0.125Ga0.875As", "cell": "one special quasirandom structure of 32 atoms", "unstrained_a_by_Vegards_law_A": 5.705, "mean_strain_in_plane_percent": -0.96, "strain_along_growth_axis_percent": 0.6, "mean_tensile_stress_in_plane_GPa": -1.6, "mean_bond_lengths_A": {"Ga–As": 2.444, "In–As": 2.575}, "band_gap_eV": {"HSE06": 1.209, "HSE06 with spin–orbit coupling": 1.11}, "HSE06_valleys_above_conduction_edge_eV": {"Γ": [0.0], "L": [0.54, 0.55, 0.38, 0.38], "Δ": [0.77, 0.77, 0.66], "X": [0.79, 0.79, 0.66]}, "splitting_of_top_two_valence_bands_from_its_parents_under_this_strain_eV": 0.069, "small_cells_own_highest_level_above_the_valence_edge_eV": -0.001, "structure_before_relaxing": {"cell_A": [[7.99, 0.0, 0.0], [0.0, 11.3, 0.0], [0.0, 0.0, 8.115]], "symbols": ["In", "As", "Ga", "As", "Ga", "As", "In", "As", "Ga", "As", "Ga", "As", "Ga", "As", "Ga", "As", "Ga", "As", "Ga", "As", "Ga", "As", "Ga", "As", "Ga", "As", "Ga", "As", "Ga", "As", "Ga", "As"], "positions_A": [[0.0, 0.0, 1.014], [0.0, 1.412, 3.043], [1.998, 2.825, 3.043], [1.998, 4.238, 1.014], [0.0, 0.0, 5.072], [0.0, 1.412, 7.101], [1.998, 2.825, 7.101], [1.998, 4.238, 5.072], [0.0, 5.65, 1.014], [0.0, 7.062, 3.043], [1.998, 8.475, 3.043], [1.998, 9.888, 1.014], [0.0, 5.65, 5.072], [0.0, 7.062, 7.101], [1.998, 8.475, 7.101], [1.998, 9.888, 5.072], [3.995, 0.0, 1.014], [3.995, 1.412, 3.043], [5.993, 2.825, 3.043], [5.993, 4.238, 1.014], [3.995, 0.0, 5.072], [3.995, 1.412, 7.101], [5.993, 2.825, 7.101], [5.993, 4.238, 5.072], [3.995, 5.65, 1.014], [3.995, 7.062, 3.043], [5.993, 8.475, 3.043], [5.993, 9.888, 1.014], [3.995, 5.65, 5.072], [3.995, 7.062, 7.101], [5.993, 8.475, 7.101], [5.993, 9.888, 5.072]]}, "structure_after_relaxing": {"cell_A": [[7.99, 0.0, 0.0], [0.0, 11.3, 0.0], [0.0, 0.0, 8.117]], "symbols": ["In", "As", "Ga", "As", "Ga", "As", "In", "As", "Ga", "As", "Ga", "As", "Ga", "As", "Ga", "As", "Ga", "As", "Ga", "As", "Ga", "As", "Ga", "As", "Ga", "As", "Ga", "As", "Ga", "As", "Ga", "As"], "positions_A": [[-0.012, -0.007, 1.033], [0.003, 1.493, 3.137], [2.017, 2.86, 3.064], [1.998, 4.314, 1.11], [-0.014, -0.017, 5.052], [-0.09, 1.407, 7.004], [2.02, 2.86, 7.09], [2.007, 4.339, 4.983], [-0.017, 5.679, 1.031], [-0.013, 7.08, 3.044], [2.012, 8.457, 3.059], [2.085, 9.798, 1.015], [-0.021, 5.682, 5.057], [-0.0, 7.054, 7.102], [2.011, 8.456, 7.085], [1.997, 9.879, 5.071], [4.011, -0.027, 1.033], [3.996, 1.405, 3.044], [5.976, 2.856, 3.06], [5.992, 4.231, 1.013], [4.009, -0.02, 5.057], [4.084, 1.318, 7.106], [5.971, 2.849, 7.085], [5.975, 4.256, 5.074], [4.012, 5.678, 1.032], [4.01, 7.058, 3.057], [5.98, 8.459, 3.057], [5.908, 9.775, 1.022], [4.01, 5.684, 5.058], [3.995, 7.033, 7.09], [5.98, 8.452, 7.082], [5.994, 9.857, 5.057]]}}, "second_layer": {"material": "Ge", "cell": "four atoms", "unstrained_a_by_Vegards_law_A": 5.65, "mean_strain_in_plane_percent": 0.0, "strain_along_growth_axis_percent": -0.0, "mean_tensile_stress_in_plane_GPa": -0.1, "mean_bond_lengths_A": {"Ge–Ge": 2.447}, "band_gap_eV": {"HSE06": 0.812, "HSE06 with spin–orbit coupling": 0.716}, "HSE06_valleys_above_conduction_edge_eV": {"L": [-0.0, -0.0, 0.0, 0.0], "Γ": [0.09], "Δ": [0.24, 0.24, 0.24], "X": [0.44, 0.44, 0.44]}, "r2SCAN_splitting_of_top_two_valence_bands_eV": 0.0, "structure_before_relaxing": {"cell_A": [[3.995, 0.0, 0.0], [0.0, 5.65, 0.0], [0.0, 0.0, 3.995]], "symbols": ["Ge", "Ge", "Ge", "Ge"], "positions_A": [[0.0, 0.0, 0.999], [0.0, 1.412, 2.996], [1.998, 2.825, 2.996], [1.998, 4.238, 0.999]]}, "structure_after_relaxing": {"cell_A": [[3.995, 0.0, 0.0], [0.0, 5.65, 0.0], [0.0, 0.0, 3.995]], "symbols": ["Ge", "Ge", "Ge", "Ge"], "positions_A": [[0.0, 0.0, 0.999], [0.0, 1.412, 2.996], [1.998, 2.825, 2.996], [1.998, 4.238, 0.999]]}}, "superlattice_before_relaxing": {"cell_A": [[7.99, 0.0, 0.0], [0.0, 11.3, 0.0], [0.0, 0.0, 32.214]], "symbols": ["In", "As", "Ga", "As", "Ga", "As", "In", "As", "Ga", "As", "Ga", "As", "Ga", "As", "Ga", "As", "Ga", "As", "Ga", "As", "Ga", "As", "Ga", "As", "Ga", "As", "Ga", "As", "Ga", "As", "Ga", "As", "In", "As", "Ga", "As", "Ga", "As", "In", "As", "Ga", "As", "Ga", "As", "Ga", "As", "Ga", "As", "Ga", "As", "Ga", "As", "Ga", "As", "Ga", "As", "Ga", "As", "Ga", "As", "Ga", "As", "Ga", "As", "Ge", "Ge", "Ge", "Ge", "Ge", "Ge", "Ge", "Ge", "Ge", "Ge", "Ge", "Ge", "Ge", "Ge", "Ge", "Ge", "Ge", "Ge", "Ge", "Ge", "Ge", "Ge", "Ge", "Ge", "Ge", "Ge", "Ge", "Ge", "Ge", "Ge", "Ge", "Ge", "Ge", "Ge", "Ge", "Ge", "Ge", "Ge", "Ge", "Ge", "Ge", "Ge", "Ge", "Ge", "Ge", "Ge", "Ge", "Ge", "Ge", "Ge", "Ge", "Ge", "Ge", "Ge", "Ge", "Ge", "Ge", "Ge", "Ge", "Ge", "Ge", "Ge", "Ge", "Ge"], "positions_A": [[7.978, 11.293, 1.033], [0.003, 1.493, 3.137], [2.017, 2.86, 3.064], [1.998, 4.314, 1.11], [7.976, 11.283, 5.052], [7.9, 1.407, 7.004], [2.02, 2.86, 7.09], [2.007, 4.339, 4.983], [7.973, 5.679, 1.031], [7.977, 7.08, 3.044], [2.012, 8.457, 3.059], [2.085, 9.798, 1.015], [7.97, 5.682, 5.057], [7.99, 7.054, 7.102], [2.011, 8.456, 7.085], [1.997, 9.879, 5.071], [4.011, 11.273, 1.033], [3.996, 1.405, 3.044], [5.976, 2.856, 3.06], [5.992, 4.231, 1.013], [4.009, 11.28, 5.057], [4.084, 1.318, 7.106], [5.971, 2.849, 7.085], [5.975, 4.256, 5.074], [4.012, 5.678, 1.032], [4.01, 7.058, 3.057], [5.98, 8.459, 3.057], [5.908, 9.775, 1.022], [4.01, 5.684, 5.058], [3.995, 7.033, 7.09], [5.98, 8.452, 7.082], [5.994, 9.857, 5.057], [7.978, 11.293, 9.15], [0.003, 1.493, 11.254], [2.017, 2.86, 11.18], [1.998, 4.314, 9.226], [7.976, 11.283, 13.168], [7.9, 1.407, 15.121], [2.02, 2.86, 15.207], [2.007, 4.339, 13.1], [7.973, 5.679, 9.148], [7.977, 7.08, 11.161], [2.012, 8.457, 11.176], [2.085, 9.798, 9.131], [7.97, 5.682, 13.174], [7.99, 7.054, 15.219], [2.011, 8.456, 15.202], [1.997, 9.879, 13.188], [4.011, 11.273, 9.15], [3.996, 1.405, 11.161], [5.976, 2.856, 11.177], [5.992, 4.231, 9.13], [4.009, 11.28, 13.174], [4.084, 1.318, 15.223], [5.971, 2.849, 15.201], [5.975, 4.256, 13.19], [4.012, 5.678, 9.149], [4.01, 7.058, 11.174], [5.98, 8.459, 11.174], [5.908, 9.775, 9.139], [4.01, 5.684, 13.175], [3.995, 7.033, 15.207], [5.98, 8.452, 15.199], [5.994, 9.857, 13.173], [7.99, 0.0, 17.232], [7.99, 1.412, 19.23], [1.998, 2.825, 19.23], [1.998, 4.238, 17.232], [7.99, 0.0, 21.227], [7.99, 1.412, 23.225], [1.998, 2.825, 23.225], [1.998, 4.238, 21.227], [7.99, 0.0, 25.223], [7.99, 1.412, 27.22], [1.998, 2.825, 27.22], [1.998, 4.238, 25.223], [7.99, 0.0, 29.218], [7.99, 1.412, 31.215], [1.998, 2.825, 31.215], [1.998, 4.238, 29.218], [7.99, 5.65, 17.232], [7.99, 7.062, 19.23], [1.998, 8.475, 19.23], [1.998, 9.888, 17.232], [7.99, 5.65, 21.227], [7.99, 7.062, 23.225], [1.998, 8.475, 23.225], [1.998, 9.888, 21.227], [7.99, 5.65, 25.223], [7.99, 7.062, 27.22], [1.998, 8.475, 27.22], [1.998, 9.888, 25.223], [7.99, 5.65, 29.218], [7.99, 7.062, 31.215], [1.998, 8.475, 31.215], [1.998, 9.888, 29.218], [3.995, 0.0, 17.232], [3.995, 1.412, 19.23], [5.993, 2.825, 19.23], [5.993, 4.238, 17.232], [3.995, 0.0, 21.227], [3.995, 1.412, 23.225], [5.993, 2.825, 23.225], [5.993, 4.238, 21.227], [3.995, 0.0, 25.223], [3.995, 1.412, 27.22], [5.993, 2.825, 27.22], [5.993, 4.238, 25.223], [3.995, 0.0, 29.218], [3.995, 1.412, 31.215], [5.993, 2.825, 31.215], [5.993, 4.238, 29.218], [3.995, 5.65, 17.232], [3.995, 7.062, 19.23], [5.993, 8.475, 19.23], [5.993, 9.888, 17.232], [3.995, 5.65, 21.227], [3.995, 7.062, 23.225], [5.993, 8.475, 23.225], [5.993, 9.888, 21.227], [3.995, 5.65, 25.223], [3.995, 7.062, 27.22], [5.993, 8.475, 27.22], [5.993, 9.888, 25.223], [3.995, 5.65, 29.218], [3.995, 7.062, 31.215], [5.993, 8.475, 31.215], [5.993, 9.888, 29.218]]}, "superlattice_after_relaxing": {"cell_A": [[7.99, 0.0, 0.0], [0.0, 11.3, 0.0], [0.0, 0.0, 32.214]], "symbols": ["In", "As", "Ga", "As", "Ga", "As", "In", "As", "Ga", "As", "Ga", "As", "Ga", "As", "Ga", "As", "Ga", "As", "Ga", "As", "Ga", "As", "Ga", "As", "Ga", "As", "Ga", "As", "Ga", "As", "Ga", "As", "In", "As", "Ga", "As", "Ga", "As", "In", "As", "Ga", "As", "Ga", "As", "Ga", "As", "Ga", "As", "Ga", "As", "Ga", "As", "Ga", "As", "Ga", "As", "Ga", "As", "Ga", "As", "Ga", "As", "Ga", "As", "Ge", "Ge", "Ge", "Ge", "Ge", "Ge", "Ge", "Ge", "Ge", "Ge", "Ge", "Ge", "Ge", "Ge", "Ge", "Ge", "Ge", "Ge", "Ge", "Ge", "Ge", "Ge", "Ge", "Ge", "Ge", "Ge", "Ge", "Ge", "Ge", "Ge", "Ge", "Ge", "Ge", "Ge", "Ge", "Ge", "Ge", "Ge", "Ge", "Ge", "Ge", "Ge", "Ge", "Ge", "Ge", "Ge", "Ge", "Ge", "Ge", "Ge", "Ge", "Ge", "Ge", "Ge", "Ge", "Ge", "Ge", "Ge", "Ge", "Ge", "Ge", "Ge", "Ge", "Ge"], "positions_A": [[7.993, 11.301, 0.992], [-0.001, 1.396, 3.169], [2.012, 2.756, 3.035], [1.996, 4.184, 1.033], [7.973, 11.188, 5.075], [7.898, 1.315, 7.026], [2.018, 2.774, 7.056], [2.005, 4.26, 4.944], [7.99, 5.622, 1.015], [7.983, 6.983, 3.056], [2.013, 8.362, 3.076], [2.082, 9.765, 1.067], [7.968, 5.601, 5.069], [7.991, 6.969, 7.109], [2.01, 8.371, 7.085], [1.997, 9.792, 5.077], [3.991, 11.278, 1.016], [3.994, 1.316, 3.08], [5.975, 2.757, 3.082], [5.993, 4.187, 1.067], [4.01, 11.188, 5.075], [4.084, 1.233, 7.11], [5.972, 2.761, 7.082], [5.975, 4.176, 5.08], [3.994, 5.619, 1.005], [4.004, 6.96, 3.061], [5.979, 8.366, 3.041], [5.908, 9.777, 1.049], [4.009, 5.603, 5.069], [3.993, 6.948, 7.101], [5.979, 8.364, 7.078], [5.991, 9.76, 5.05], [7.979, 11.214, 9.184], [0.003, 1.419, 11.294], [2.02, 2.78, 11.164], [1.996, 4.22, 9.201], [7.976, 11.186, 13.196], [7.904, 1.278, 15.2], [1.998, 2.808, 15.246], [2.007, 4.239, 13.096], [7.974, 5.589, 9.145], [7.979, 6.99, 11.153], [2.014, 8.365, 11.155], [2.084, 9.715, 9.124], [7.974, 5.586, 13.16], [7.992, 7.022, 15.17], [1.995, 8.462, 15.214], [1.999, 9.793, 13.149], [4.011, 11.188, 9.15], [3.998, 1.328, 11.152], [5.976, 2.779, 11.164], [5.993, 4.145, 9.12], [4.011, 11.186, 13.147], [4.081, 1.28, 15.164], [5.992, 2.792, 15.225], [5.985, 4.159, 13.182], [4.01, 5.586, 9.152], [4.01, 6.961, 11.181], [5.98, 8.367, 11.154], [5.909, 9.692, 9.129], [4.012, 5.591, 13.193], [3.995, 7.034, 15.187], [5.996, 8.458, 15.223], [5.994, 9.769, 13.142], [7.974, -0.0, 17.271], [7.99, 1.507, 19.208], [1.999, 2.922, 19.258], [1.998, 4.352, 17.293], [7.994, 0.094, 21.21], [7.992, 1.504, 23.209], [1.999, 2.914, 23.252], [1.999, 4.315, 21.258], [7.99, 0.086, 25.196], [7.99, 1.489, 27.191], [1.996, 2.905, 27.234], [1.999, 4.327, 25.244], [7.989, 0.093, 29.191], [7.991, 1.53, 31.149], [2.019, 2.885, 31.169], [2.007, 4.345, 29.213], [7.97, 5.71, 17.254], [7.981, 7.164, 19.226], [1.998, 8.566, 19.22], [1.995, 9.912, 17.178], [7.993, 5.73, 21.216], [7.99, 7.147, 23.217], [1.998, 8.561, 23.226], [1.998, 9.973, 21.224], [7.99, 5.739, 25.223], [7.989, 7.15, 27.224], [1.994, 8.569, 27.237], [1.996, 9.974, 25.228], [7.989, 5.745, 29.227], [7.989, 7.084, 31.274], [2.014, 8.475, 31.202], [1.998, 9.976, 29.25], [4.011, -0.001, 17.249], [3.996, 1.503, 19.199], [5.992, 2.92, 19.218], [5.992, 4.266, 17.176], [3.992, 0.093, 21.211], [3.994, 1.501, 23.219], [5.992, 2.914, 23.23], [5.992, 4.32, 21.226], [3.996, 0.085, 25.219], [3.995, 1.492, 27.223], [5.995, 2.905, 27.234], [5.992, 4.324, 25.233], [3.996, 0.091, 29.232], [3.993, 1.441, 31.27], [5.971, 2.884, 31.191], [5.983, 4.341, 29.222], [4.016, 5.712, 17.261], [4.005, 7.165, 19.23], [5.993, 8.571, 19.26], [5.994, 9.879, 17.21], [3.993, 5.73, 21.215], [3.996, 7.147, 23.212], [5.993, 8.563, 23.233], [5.993, 9.988, 21.243], [3.996, 5.742, 25.216], [3.996, 7.165, 27.204], [5.996, 8.569, 27.237], [5.995, 9.974, 25.232], [3.996, 5.75, 29.187], [3.996, 7.053, 31.241], [5.977, 8.476, 31.195], [5.992, 9.976, 29.246]]}, "run_times": ["r²SCAN+rVV10 relaxation of a strained layer in VASP, 2 runs (4 to 32 atoms): 65 to 1,338 s each on 16 vCPUs (Intel Xeon).", "r²SCAN and HSE06 levels of a strained layer in VASP, 2 runs (4 to 32 atoms): 246 to 1,395 s each on 16 vCPUs (Intel Xeon).", "r²SCAN levels of a strained layer, without and with spin–orbit coupling, in VASP, 2 runs (4 to 32 atoms): 62 to 514 s each on 16 vCPUs (AMD EPYC, Intel Xeon).", "r²SCAN relaxation of the superlattice in VASP (128 atoms): 2,128 s on 60 vCPUs (AMD EPYC)."]}